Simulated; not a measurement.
{"formula": "BiI3", "space_group": "P-31m", "property": "point defect", "of": {"defect": "interstitial Cu"}, "method": {"name": "r²SCAN+rVV10 supercell at one k-point, searched from several starting structures in PBEsol, corrected for its size, and set against HSE06's band edges", "program": "VASP 6.6.1, with our DFT code for the band edges and the permittivity, and pydefect 0.10.1 for the correction"}, "notes": ["Charges from +3 to −1 were calculated, in a supercell of 48 atoms whose images lie 13.0 Å apart. There, at one mean-value k-point, away from Γ, VASP relaxed 16 defect structures with PBEsol, and then, with r²SCAN+rVV10, the best at each charge that the defect held. A relaxation stops, often at its first step in the second functional, once it is predicted to gain under 4 meV more in the first or 8 meV in the second, and that gain is counted. One that runs out of steps may have up to 50 meV left. The size correction (after Kumagai and Oba) uses a static permittivity of 6.0 to 17.3 by axis.", "Where Cu has a partly filled d or f shell, its levels are less sure, since r²SCAN misplaces such a shell.", "The remaining notes are on the crystal's structure and ground state.", "Without spin–orbit coupling, the gap in r²SCAN+rVV10 of a compound of Pb, Bi or Po can be far wider than the real one, as it is in PbTe and Bi₂Te₃.", "With spin–orbit coupling a gap in r²SCAN+rVV10 is usually too narrow, so it needn't be nearer the real one than the gap without."], "caution": "Some of these results are doubtful; see the notes after them.", "values": {"host_band_gap_eV": 2.88, "stable_charges": [2, 1, 0, -1], "transition_levels": [{"charges": "+2/+1", "above_valence_band_eV": 0.57, "below_conduction_band_eV": 2.31}, {"charges": "+1/0", "above_valence_band_eV": 2.32, "below_conduction_band_eV": 0.57}, {"charges": "0/-1", "above_valence_band_eV": 2.56, "below_conduction_band_eV": 0.32}], "formation_energy_with_fermi_level_at_valence_band_top_eV": {"+3": -1.17, "+2": -1.24, "+1": -0.67, "0": 1.65, "-1": 4.21}, "formation_energy_with_fermi_level_in_mid_gap_eV": 0.78, "growth_for_these_energies": {"favours_the_defect": "most", "chemical_potentials_from_elements_at_0_K_eV": {"Cu": 0.0}, "in_equilibrium_with": ["elemental Cu"]}, "unpaired_electrons": {"+2": 1, "+1": 0, "0": 1, "-1": 0}, "capture_of_a_carrier": {"charge_before": 2, "captures": "electron", "zero_phonon_line_eV": 2.31, "relaxation_energy_eV": 0.37, "mean_phonon_energy_meV": 12, "huang_rhys_factor": 31.2, "classical_barrier_to_nonradiative_capture_eV": 2.53, "emission_peak_if_radiative_eV": 1.94, "emission_width_at_300_K_eV": 0.33}}, "structure": {"cell": {"a": 7.532, "c": 7.001}, "sites": [["Bi", "2c", "1/3", "2/3", 0], ["I", "6k", 0.3336, 0, 0.2572]], "relaxed_in": "r²SCAN+rVV10", "starting_structure": "a calculated one from the Materials Project"}, "ground_state": {"method": "r²SCAN+rVV10", "program": "our DFT code", "energy_above_hull_meV_per_atom": 0, "magnetic_order": "none"}, "notes_on_the_results": {"notes": ["Aligned by the mean electrostatic potential, HSE06's valence-band top lies 0.23 eV below r²SCAN+rVV10's, and its conduction-band bottom 0.10 eV above r²SCAN+rVV10's, whose gap is 2.55 eV with the supercell's settings. These values leave out spin–orbit coupling, which narrows the ground state's gap by 1.29 eV. Unless it is said below, a deep level stays put while those edges move, so its depth changes by that edge's shift.", "At a charge of +1, it has 6 I at 2.86 to 2.92 Å. At a charge of 0, with one unpaired electron and 59% of the atoms' spin on one Bi, it has 4 I at 2.55 to 2.85 Å and 1 Bi at 2.90 Å. At a charge of +2, with one unpaired electron and 44% of the atoms' spin on one Cu, it has 6 I at 2.69 to 3.26 Å. At a charge of −1, it has 2 I at 2.54 to 2.58 Å and 1 Bi at 2.57 Å, and 3 I atoms have moved 0.7 to 0.8 Å away from it.", "At a charge of +2 the defect can capture an electron from the conduction-band bottom, which frees 2.31 eV. The atoms then move, by 12.7 amu^½ Å in mass-weighted distance, and give 0.37 eV to phonons, so the emission peaks at 1.94 eV. Of that relaxation, 0.11 eV is the correction for the cell's size, mostly for the ions' polarisation beyond it. The motion and its forces are only those within the cell. By the forces that set off that motion, the phonons' mean energy is 12 meV, and so the Huang–Rhys factor is 31. That makes the band 0.16 eV wide at half its height in the cold, and 0.33 eV at 300 K. The two states' parabolas cross 2.5 eV up, which is the classical barrier to capture without light. Any error in HSE06's gap passes into these energies. Stiff modes rule the phonons' mean energy, so the Huang–Rhys factor is a lower bound. The electron is taken from its band's edge, though by this method it first traps itself in this crystal, by 0.20 eV, which would lower the zero-phonon line by as much. In our tests in GaN, this method's emission peaks were 0.15 to 0.9 eV too low.", "With the Fermi level less than 0.67 eV above the valence-band top its energy is below zero, so it would form until it had pushed the Fermi level back.", "By this method, the last electron at a charge of −1 is bound hardly more deeply, if at all, than one that traps itself in the perfect crystal, which gains 0.20 eV with its self-interaction avoided. So it may belong or pass to the host, and that charge may not be stable. Each charge's spin was chosen at a k-point that splits degenerate levels, and in PBEsol unless another came close there, so a higher one may be the true one. Only the nearest neighbours are listed, so longer bonds may be left out. In such a compound of Bi, HSE06's gap may be too wide as well as too narrow, and the levels' depths err with it. The edges' error also passes into the formation energies of charged states, and of those with a shallow or localised carrier."], "on_the_method": {"known_error": "This sort of defect wasn't checked systematically, but donors' levels deeper than 0.1 eV were 0.4 eV from measured ones on average, and anion vacancies' 0.6 eV; formation energies were 0.5 eV off for Schottky and Frenkel pairs, nearly all in halides, and a like calculation of neutral oxygen vacancies was 0.8 eV off."}}, "run_times": {"this_property": ["Our DFT code, r²SCAN single point, 2 runs (8 atoms): 8 s (36 k-points) and 12 s (150 k-points) on 4 vCPUs (AMD EPYC).", "Our DFT code, r²SCAN single point with band energies, 3 runs (8 atoms, 36 k-points): from 8 s (bands at 3 k-points) to 15 s (bands at 38 k-points) on 4 vCPUs (AMD EPYC), summing to 34 s.", "Our DFT code, HSE06 single point (8 atoms, 36 k-points): 43 s on 16 vCPUs (AMD EPYC).", "Our DFT code, r²SCAN single point with band energies (8 atoms, 4×4×4 k-mesh, bands at 4 k-points): 11 s on 4 vCPUs (AMD EPYC).", "Our DFT code, r²SCAN DFPT Γ-point phonons, permittivity and Born charges with their ground state (8 atoms, 4×4×4 k-mesh, further k-points of its own for the field's response): 37 s on 16 vCPUs (AMD EPYC).", "pydefect, finite-size charge corrections, 20 runs: 2 to 3 s each on 4 vCPUs, summing to 49 s.", "Its runs, timed or not, include those on the perfect crystal, and any on an element, but not those behind its hull of competing phases."]}}